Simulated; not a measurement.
{"series": "Capture at the (-1/-2) level of Ga_Al in wurtzite AlN, alone and with a neighbouring defect", "what_changes": "the neighbour", "about": "These values are gathered from the members' own records, and the series may have further members that aren't given here. A pair of members is compared in the methods that have both. The methods disagree on it if two put it in opposite orders, each by more than any stated margin, and it's otherwise too close to tell if one is within that margin. Signs are counted likewise. A percentage is null where the mean size is within the margin. Agreement between methods doesn't show that they're right.", "quantities": [{"quantity": "the level above the valence band, in eV", "methods_and_checks": ["DFT, in supercells of 120 to 224 sites, with the screened hybrid HSE06, r²SCAN with 1/ε∞ of exact exchange (DD-r²SCAN), the middle-range hybrid HISS and plain r²SCAN. Each has its own band edges and its own curves, along the line between the two charges' minima. A small v is a vacancy. HSE06's levels passed their lab check, missing 55 measured ones, mostly in Si, Ge and GaN, by 0.13 eV on average (10% of the gap), while HISS's and r²SCAN's failed it. HSE06's differences within a host missed by 0.14 eV, nearly their own mean size, its only three in oxides were about 0.4 eV too shallow, and no gate oxide or silicon nitride was checked."], "members": [{"member": "Ga_Al–v_Al", "note": "Its own record has further notes.", "HSE06": 2.36, "DD-r²SCAN": 2.93, "HISS": 2.87, "r²SCAN": 1.89}, {"member": "Ga_Al–v_N", "note": "Its own record has further notes.", "HSE06": 5.17, "DD-r²SCAN": 5.63, "HISS": 5.75, "r²SCAN": 4.5}, {"member": "Ga_Al–Li_Al", "note": "Its own record has further notes.", "HSE06": 1.84, "DD-r²SCAN": 2.39, "HISS": 2.31, "r²SCAN": 1.39}], "agreement": {"margin": 0.03, "all methods": {"on_each_member's_sign": {"agree": 3, "disagree": 0}, "on_each_pair's_order": {"agree": 3, "disagree": 0}}, "DD-r²SCAN against HSE06": {"on_each_member's_sign": {"agree": 3, "disagree": 0}, "on_each_pair's_order": {"agree": 3, "disagree": 0}, "mean_difference": 0.527, "mean_absolute_difference_as_percent_of_the_mean_size": 16.9, "mean_absolute_difference_in_changes_between_members_as_percent_of_their_mean_size": 3.3}, "HISS against HSE06": {"on_each_member's_sign": {"agree": 3, "disagree": 0}, "on_each_pair's_order": {"agree": 3, "disagree": 0}, "mean_difference": 0.52, "mean_absolute_difference_as_percent_of_the_mean_size": 16.6, "mean_absolute_difference_in_changes_between_members_as_percent_of_their_mean_size": 3.3}, "r²SCAN against HSE06": {"on_each_member's_sign": {"agree": 3, "disagree": 0}, "on_each_pair's_order": {"agree": 3, "disagree": 0}, "mean_difference": -0.53, "mean_absolute_difference_as_percent_of_the_mean_size": 17.0, "mean_absolute_difference_in_changes_between_members_as_percent_of_their_mean_size": 6.6}}}, {"quantity": "the mean of the two charges' relaxation energies, in eV", "methods_and_checks": ["DFT, in supercells of 120 to 224 sites, with the screened hybrid HSE06, r²SCAN with 1/ε∞ of exact exchange (DD-r²SCAN), the middle-range hybrid HISS and plain r²SCAN. Each has its own band edges and its own curves, along the line between the two charges' minima. A small v is a vacancy. These missed their lab check: 20 in HSE06, mostly in GaN, were too large by 0.17 eV on average (53% of their mean), as an offset and not a factor, though changes within a host were good to 28%."], "members": [{"member": "Ga_Al–v_Al", "note": "Its own record has further notes.", "DD-r²SCAN": 0.82, "HISS": 0.89, "r²SCAN": 0.5}, {"member": "Ga_Al–v_N", "note": "Its own record has further notes.", "HSE06": 0.85, "DD-r²SCAN": 0.92, "HISS": 0.95, "r²SCAN": 0.84}, {"member": "Ga_Al–Li_Al", "note": "Its own record has further notes.", "HSE06": 0.79, "DD-r²SCAN": 0.88, "HISS": 0.95, "r²SCAN": 0.6}]}, {"quantity": "the classical barrier to capturing an electron, in eV, where the level is in the gap and the curves give one under 2.5", "methods_and_checks": ["DFT, in supercells of 120 to 224 sites, with the screened hybrid HSE06, r²SCAN with 1/ε∞ of exact exchange (DD-r²SCAN), the middle-range hybrid HISS and plain r²SCAN. Each has its own band edges and its own curves, along the line between the two charges' minima. A small v is a vacancy. These missed their lab check: half of 16 in HSE06 were 0.12 to 2.3 eV where the measured activation energy is under 0.09, so a high one doesn't show that the real capture is slow."], "members": [{"member": "Ga_Al–v_Al", "note": "Its own record has further notes. HSE06's is 2.0 to over 2.5, by where the extension begins. HISS's rests on an extended curve. In HSE06 the range of the electron's barrier includes an extension from a point at which two orbitals seem to mix, which tends to be too high."}, {"member": "Ga_Al–v_N", "note": "Its own record has further notes. HISS's rests on an extended curve.", "HSE06": 0.07, "DD-r²SCAN": 0.0, "HISS": 0.01, "r²SCAN": 0.06}, {"member": "Ga_Al–Li_Al", "note": "Its own record has further notes."}]}, {"quantity": "the classical barrier to capturing a hole, in eV, where the level is in the gap and the curves give one under 2.5", "methods_and_checks": ["DFT, in supercells of 120 to 224 sites, with the screened hybrid HSE06, r²SCAN with 1/ε∞ of exact exchange (DD-r²SCAN), the middle-range hybrid HISS and plain r²SCAN. Each has its own band edges and its own curves, along the line between the two charges' minima. A small v is a vacancy. These missed their lab check: half of 16 in HSE06 were 0.12 to 2.3 eV where the measured activation energy is under 0.09, so a high one doesn't show that the real capture is slow."], "members": [{"member": "Ga_Al–v_Al", "note": "Its own record has further notes. HSE06's, DD-r²SCAN's, HISS's and r²SCAN's rest on an extended curve."}, {"member": "Ga_Al–v_N", "note": "Its own record has further notes. HSE06's is over 2.5."}, {"member": "Ga_Al–Li_Al", "note": "Its own record has further notes. HSE06's, DD-r²SCAN's and HISS's rest on an extended curve."}]}]}